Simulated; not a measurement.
{"material": "amorphous B₇₅N₂₅ at 3.126 g/cm³", "family": "covalent amorphous films", "design": {"base": "B", "second": "N", "second_percent": 25, "third": null, "third_percent": 0, "fourth": null, "fourth_percent": 0, "packing": 105}, "nominal_atomic_percent": {"B": 75.0, "N": 25.0}, "method": "One cell of this glass, which learned potentials quenched from the melt and DFT then relaxed. One cell's values scatter about the glass's. Springs hindered gas molecules from forming while it was hot, and where there is Si they also hinder any O from bonding to C or H. The density is an input. So fast a quench leaves far more dangling bonds than a real film has, and the composition may really crystallise or unmix. VASP then calculated the cells in r²SCAN+rVV10 at one k-point, without spin. A cell counts as relaxed if no force is over 0.15 eV/Å. A learned potential proposes how the ions follow a strain or a field, and directions in which it slides are pinned. That can leave one cell's modulus a fifth too high. The moduli are Voigt's averages, an upper bound. Neighbours are counted within 0.4 Å of the sum of their covalent radii but not across four-membered rings, and their means are over the atoms other than hydrogen. The mean bond length averages each kind of bond's median, and leaves out bonds to hydrogen. The formation energy is from the elements' crystals and molecules, whose runs had their own cutoff and k-meshes, with no correction. The electrons' responses are plain r²SCAN's. The spectrum is of independent electrons on a finer mesh, with the empty bands raised by HSE06's shift. The index is at 633 nm, from ε∞ in a finite field, with that spectrum's dispersion. A defect's absorption can pull a cell's index below √ε∞.", "check_against_measurements": {"summary": "Against measurements on deposited films, at their measured densities, this method's mean error, and its root-mean-square error in a change, were: Young's modulus 15% high and 31% (9 cases, and 4 with no value); index 31% high and 76% (10 cases, and 7 with no value); dielectric constant κ 4% low and 23% (13 cases, and 1 with no value). Over amorphous materials of all sorts, they were 1% high and 2% for 50 bond lengths, and 1% high and 13% for 53 coordination numbers. The index did no better than predicting no change. No formation energy or thermal conductivity was compared.", "properties": {"Young's modulus": {"bar": "missed, with an error in a change of 31%, against a bar of 22% and 143% for predicting no change", "least_change_taken_as_resolved": "37%"}, "dielectric constant κ": {"bar": "missed, with an error in a change of 23%, against a bar of 15% and 40% for predicting no change", "least_change_taken_as_resolved": "27%"}, "mean bond length": {"bar": "missed, with an error in a change of 2.7% among films, against a bar of 2% and 22% for predicting no change", "least_change_taken_as_resolved": "4%"}, "mean coordination number": {"bar": "missed, with an error in a change of 13% (15% among films), against a bar of 10% and 69% for predicting no change", "least_change_taken_as_resolved": "17%"}}, "failed": {"refractive index": "an error in a change of 76%, against a bar of 3.5% and 18% for predicting no change"}}, "atoms_in_the_cell": {"B": 75, "N": 25}, "density_g_per_cm3": 3.126, "youngs_modulus_gpa": 612.228, "mean_coordination": 5.0, "mean_bond_length_angstrom": 1.664, "formation_energy_ev_per_atom": -0.211, "pressure_gpa": 24.695, "bulk_modulus_gpa": 357.065, "shear_modulus_gpa": 252.105, "failures": [], "structure_from_the_learned_potential": {"cubic_cell_side_angstrom": 8.512, "positions_angstrom": {"B": [[2.895, 5.086, 3.612], [5.113, 3.926, 2.259], [4.997, 1.993, 0.471], [3.912, 4.316, 7.34], [6.915, 0.74, 4.488], [2.764, 7.62, 3.578], [1.123, 3.115, 7.3], [6.598, 1.57, 0.959], [7.549, 7.248, 5.63], [8.124, 3.785, 1.896], [3.025, 8.461, 1.426], [0.124, 7.829, 3.26], [6.48, 2.053, 7.98], [6.326, 2.997, 6.601], [0.905, 4.838, 8.242], [5.659, 0.14, 6.629], [6.838, 5.942, 0.585], [1.396, 0.292, 7.351], [0.93, 6.084, 7.427], [5.183, 7.867, 8.08], [5.038, 0.832, 1.759], [3.838, 5.541, 0.142], [0.966, 6.376, 4.925], [5.097, 4.848, 4.417], [7.738, 7.341, 8.409], [5.218, 2.29, 5.578], [5.094, 2.778, 3.65], [7.98, 2.904, 5.947], [1.313, 6.287, 0.603], [7.748, 5.67, 7.69], [7.658, 5.491, 2.052], [0.972, 7.358, 6.43], [7.682, 4.611, 5.425], [3.06, 3.964, 4.9], [3.715, 6.918, 7.751], [1.164, 1.032, 4.586], [0.537, 2.717, 0.855], [1.142, 0.209, 0.577], [2.113, 2.515, 4.235], [3.288, 6.187, 5.739], [5.207, 7.372, 4.549], [0.779, 5.25, 1.899], [6.763, 0.245, 8.001], [7.341, 3.132, 0.514], [2.809, 6.698, 0.832], [1.364, 4.033, 4.227], [4.764, 0.889, 3.398], [2.727, 7.765, 6.582], [6.305, 7.58, 0.796], [2.071, 1.791, 6.703], [6.576, 4.478, 8.239], [1.841, 3.51, 0.297], [4.193, 0.493, 0.349], [6.247, 8.149, 2.394], [1.446, 4.674, 6.544], [4.665, 6.41, 2.331], [0.253, 6.792, 2.012], [6.58, 4.37, 1.443], [1.939, 3.392, 1.934], [3.998, 2.257, 2.452], [2.92, 2.876, 7.682], [3.858, 1.533, 7.622], [7.078, 6.062, 3.491], [3.473, 0.419, 5.519], [7.764, 1.432, 2.199], [8.203, 1.352, 5.343], [8.236, 8.48, 6.962], [5.202, 6.37, 0.608], [1.854, 0.946, 2.271], [0.259, 2.597, 4.28], [6.598, 3.615, 3.197], [2.781, 8.321, 8.276], [5.742, 5.555, 6.337], [3.4, 3.957, 0.466], [0.375, 1.587, 6.827]], "N": [[3.993, 8.359, 4.212], [0.606, 1.341, 1.408], [4.37, 3.122, 1.238], [5.802, 6.973, 3.216], [2.935, 4.782, 6.216], [0.683, 4.924, 5.222], [3.335, 7.207, 2.191], [4.792, 6.092, 5.349], [2.458, 6.383, 4.385], [6.663, 4.726, 4.221], [4.481, 3.479, 4.828], [1.478, 0.062, 3.481], [5.494, 4.361, 7.138], [4.547, 1.136, 6.357], [7.161, 5.866, 6.293], [1.718, 4.568, 2.806], [0.397, 7.488, 0.738], [5.723, 1.598, 4.285], [6.285, 8.091, 5.372], [8.173, 6.879, 4.306], [7.44, 0.293, 3.081], [7.866, 2.796, 3.046], [4.366, 5.063, 3.012], [2.516, 2.271, 2.749], [2.409, 1.48, 5.28]]}}, "structure_relaxed_by_dft": {"cubic_cell_side_angstrom": 8.512, "positions_angstrom": {"B": [[2.899, 5.138, 3.554], [5.119, 3.89, 2.271], [4.968, 1.986, 0.454], [3.866, 4.344, 7.316], [6.934, 0.739, 4.52], [2.786, 7.624, 3.575], [1.133, 3.113, 7.339], [6.573, 1.457, 0.93], [7.551, 7.195, 5.59], [8.131, 3.794, 1.844], [3.025, 8.424, 1.371], [0.11, 7.808, 3.22], [6.401, 2.066, 8.002], [6.305, 3.075, 6.693], [0.775, 4.842, 8.222], [5.661, 0.133, 6.628], [6.972, 6.065, 0.619], [1.425, 0.287, 7.305], [0.966, 6.117, 7.425], [5.225, 7.849, 8.093], [4.922, 0.789, 1.767], [3.9, 5.545, 0.126], [0.97, 6.387, 4.918], [5.11, 4.857, 4.43], [7.78, 7.4, 8.373], [5.251, 2.292, 5.607], [5.066, 2.78, 3.649], [7.86, 2.904, 5.875], [1.349, 6.283, 0.56], [7.771, 5.722, 7.704], [7.652, 5.463, 2.025], [0.974, 7.361, 6.411], [7.692, 4.588, 5.379], [3.08, 3.931, 4.958], [3.77, 6.955, 7.768], [1.149, 1.019, 4.595], [0.532, 2.619, 0.725], [1.258, 0.194, 0.629], [2.023, 2.497, 4.215], [3.27, 6.2, 5.706], [5.223, 7.361, 4.554], [0.764, 5.165, 1.813], [6.77, 0.306, 7.973], [7.362, 2.991, 0.543], [2.845, 6.505, 0.987], [1.506, 4.11, 4.218], [4.795, 0.862, 3.42], [2.768, 7.731, 6.55], [6.381, 7.717, 0.812], [2.115, 1.813, 6.712], [5.903, 4.932, 8.503], [1.838, 3.508, 0.332], [4.201, 0.448, 0.315], [6.237, 8.189, 2.434], [1.398, 4.633, 6.552], [4.753, 6.404, 2.313], [0.182, 6.782, 1.911], [6.579, 4.263, 1.385], [2.013, 3.392, 1.941], [3.98, 2.203, 2.496], [2.927, 2.91, 7.686], [3.867, 1.502, 7.622], [7.09, 6.026, 3.464], [3.492, 0.407, 5.514], [7.755, 1.452, 2.197], [8.207, 1.301, 5.468], [8.27, 0.067, 6.888], [5.306, 6.382, 0.657], [1.82, 0.925, 2.269], [0.178, 2.557, 4.316], [6.582, 3.608, 3.178], [2.832, 8.428, 8.15], [5.742, 5.572, 6.347], [3.394, 3.95, 0.502], [0.399, 1.644, 6.947]], "N": [[4.004, 8.36, 4.208], [0.606, 1.307, 1.412], [4.348, 3.095, 1.271], [5.826, 6.972, 3.237], [2.911, 4.783, 6.205], [0.696, 4.92, 5.196], [3.355, 7.191, 2.202], [4.793, 6.091, 5.346], [2.472, 6.388, 4.358], [6.644, 4.711, 4.215], [4.48, 3.493, 4.847], [1.472, 0.053, 3.473], [5.441, 4.389, 7.143], [4.556, 1.136, 6.337], [7.176, 5.829, 6.295], [1.753, 4.581, 2.767], [0.473, 7.506, 0.68], [5.744, 1.607, 4.308], [6.297, 8.073, 5.377], [8.164, 6.848, 4.271], [7.445, 0.315, 3.115], [7.871, 2.799, 3.036], [4.378, 5.054, 3.03], [2.486, 2.23, 2.748], [2.392, 1.485, 5.287]]}}, "run_times": ["melt and quenches on learned NEPs in LAMMPS, and an anneal on PET-MAD-S 1.6, 6 runs (100 atoms): 7,734 to 8,811 s each on 4 vCPUs (AMD EPYC).", "r²SCAN+rVV10 relaxation in VASP, 6 runs (100 atoms): 366 to 1,124 s each on 16 vCPUs (AMD EPYC, Intel Xeon).", "r²SCAN response to a field in VASP, 3 runs (100 atoms): 673 to 2,866 s each on 16 vCPUs (AMD EPYC).", "a step, with no result: 1,970 s on 16 vCPUs (Intel Xeon).", "r²SCAN+rVV10 force constants in VASP, 3 runs (100 atoms): 279 to 339 s each on 16 vCPUs (Intel Xeon).", "r²SCAN+rVV10 elastic constants in VASP, 5 runs (100 atoms): 604 to 1,327 s each on 16 vCPUs (AMD EPYC).", "HSE06 levels in VASP, 3 runs (100 atoms): 51 to 99 s each on 16 vCPUs (AMD EPYC).", "r²SCAN optical spectrum in VASP, 3 runs (100 atoms): 130 to 343 s each on 16 vCPUs (AMD EPYC, Intel Xeon)."]}